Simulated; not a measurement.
{"formula": "HgCdSe2", "space_group": "I-42d", "property": "surface energy and band edges", "of": {"face": "(1 0 1)", "terminations": ["half a plane of Se, with Hg at 0.68 Å, Se at 1.38 Å and Cd at 2.05 Å beneath it as cut", "half a plane of Se, with Hg at 0.68 Å, Se at 1.39 Å and Cd at 2.05 Å beneath it as cut"]}, "method": {"name": "r²SCAN+rVV10 on a slab, with HSE06 for the band edges that are marked so", "program": "dft", "known_error": "In our tests on ten faces, ionisation energies were on average 0.4 eV off in HSE06 and 0.8 in r²SCAN, and up to 1.1 and 1.7 too low (MgO), and seven faces' affinities 0.3 and 0.4 eV off on average, and up to 0.9 and 1.2; the surface energy is untested."}, "notes": ["The band edges are the crystal's own, and leave out the face's states in the gap, which either side may hold.", "The cut leaves half of one plane on each side, and a face that ends in a whole plane can have very different values.", "The cut breaks 7.2 Hg–Se (2.66 Å) and 2.4 Cd–Se (2.64 Å) bonds per nm², for the two new faces together.", "The slab's two sides differ, so its energy and stress are their means, and any pair of numbers is in the order of the terminations.", "The slab is bare and stoichiometric. A learned potential (PET-OMat) chose its cut and starting positions, from which r²SCAN+rVV10 relaxed it, with its middle held. A reconstruction may have been missed.", "The remaining notes are on the crystal's structure and ground state.", "The ground state's two gaps alone don't show whether spin–orbit coupling has inverted the bands."], "caution": "Some of these results are doubtful; see the notes after them.", "values": {"mean_surface_energy_J_per_m2": 0.45, "ionisation_energy_eV": [5.93, 6.02], "electron_affinity_eV": [5.76, 5.85], "ionisation_energy_hse06_eV": [6.23, 6.34], "electron_affinity_hse06_eV": [5.56, 5.67], "filled_surface_states_above_valence_top_eV": 0.34, "mean_tensile_surface_stress_averaged_over_directions_N_per_m": 0.3, "outer_atoms_move_out_from_slab_middle_A": [{"Se": 0.03}, {"Se": 0.16}]}, "structure": {"cell": {"a": 6.117, "c": 12.268}, "sites": [["Hg", "4a", 0, 0, 0], ["Cd", "4b", 0, 0, 0.5], ["Se", "8d", 0.2531, 0.25, 0.125]], "relaxed_in": "r²SCAN+rVV10", "starting_structure": "a calculated one from the Alexandria database", "slab": {"atoms": 64, "thickness_A": 21.9, "surface_cell": {"a": 7.51, "b": 11.45, "gamma": 102.7}}}, "ground_state": {"method": "r²SCAN+rVV10", "program": "dft", "energy_above_hull_meV_per_atom": 17, "magnetic_order": "none"}, "notes_on_the_results": {"notes": ["Relaxing moves Hg atoms by up to 1.3 Å, so the values are of a face that has rearranged, and may no longer end as it was cut.", "The whole of the slab's own gap lies at least 0.2 eV above the crystal's gap. In a thick crystal, charge would pass between the face and the inside and bend the bands, so the ionisation energy and the affinity may be too high by about as much.", "The values leave out spin–orbit coupling, which takes the crystal's gap from 0.16 to 0.06 eV, and can move both band edges. If it inverts the bands, the real face may have states that cross the gap.", "Another cut of this face gives 0.47 J/m², as the mean of its two sides.", "Another cut of this face gives 0.47 J/m².", "The remaining notes are on the crystal's structure and ground state.", "In r²SCAN+rVV10, a gap as narrow as this crystal's is often half the real one, or less."]}, "run_times": {"this_property": ["The learned potential PET-OMat, first guess at the structure, which DFT may not use (8 atoms): 9 s on 4 vCPUs (Intel Xeon).", "The learned potential PET-OMat, screening and relaxations of candidate slabs, 3 runs (at most 128 atoms): from 43 s (1 face) to 5.2 min (13 faces) on 16 vCPUs (AMD EPYC), summing to 7.5 min.", "r²SCAN+rVV10 relaxation in a fixed cell, 10 runs (cell with vacuum): from 48 s (24 atoms, 9 k-points, 6 steps) to 5.7 min (64 atoms, 8 k-points, 8 steps) on 16 vCPUs (Intel Xeon), summing to 26 min.", "r²SCAN+rVV10 single point, 22 runs: from 18 s (8 atoms, 160 k-points) to 5.5 min (64 atoms, 36 k-points, cell with vacuum) on 16 vCPUs (Intel Xeon), summing to 44 min.", "r²SCAN+rVV10 single point, 3 runs: from 16 s (8 atoms, 128 k-points) to 84 s (16 atoms, 105 k-points) on 4 vCPUs (Intel Xeon), summing to 3.0 min.", "r²SCAN+rVV10 single point with band energies, 5 runs (cell with vacuum): from 91 s (40 atoms, 16 k-points, bands at 20 k-points) to 5.2 min (64 atoms, 15 k-points, bands at 17 k-points) on 16 vCPUs (Intel Xeon), summing to 20 min.", "r²SCAN+rVV10 single point with band energies (8 atoms, 75 k-points, bands at 1 k-point): 15 s on 4 vCPUs (Intel Xeon).", "HSE06 single point, 6 runs: from 20 s (8 atoms, 75 k-points) to 16 min (48 atoms, 6 k-points, cell with vacuum) on 16 vCPUs, summing to 46 min.", "HSE06 single point with band energies (8 atoms, 75 k-points, bands at 3 k-points): 35 s on 16 vCPUs (AMD EPYC).", "Together these used 39 vCPU-hours.", "These runs were for 5 cuts of its faces together."]}}